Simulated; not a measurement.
{"formula": "Ba6Ga2NF", "space_group": "Fm-3m", "property": "optical response and colour of a metal", "method": {"name": "r²SCAN+rVV10", "program": "dft", "known_error": "In our tests on 21 metals, its reflectance near 633 nm missed the measured one by 4 percentage points in the median, but by 19 to 28 in copper, TiN and AuAl₂, and in an earlier test by 38 in VN."}, "notes": ["The spectrum is that of independent particles, without local fields or spin–orbit coupling. The free electrons' damping isn't calculated, but taken as 0.1 eV. The transitions between bands are smeared by 0.1 eV, and their lifetimes, which would smooth peaks and dips, are left out.", "A reflectance is a flat surface's at normal incidence, and the colour is that of its mirror reflection in daylight. They and ε are means over polarisations. The film is free-standing and has that mean ε, and the sunlight is AM1.5G. The sphere is far smaller than the wavelength, and a value for a range is a mean over photon energy.", "These are the figures of the magnetic order that is given, and can change much with that order. The plasma energy and colour can be far off if the moments are false.", "The lowest plasmon is taken as the first energy at which ε₁ rises through zero with an ε₂ under 2, or under 5 if that zero is sharp. The strongest peak of energy loss can lie far higher."], "caution": "The crystal's structure or ground state is in some doubt; see the notes after the results.", "structure": {"cell": {"a": 10.932}, "sites": [["Ba", "24e", 0.2427, 0, 0], ["Ga", "8c", 0.25, 0.25, 0.25], ["N", "4a", 0, 0, 0], ["F", "4b", 0.5, 0.5, 0.5]], "relaxed_in": "r²SCAN+rVV10", "starting_structure": "a calculated one from the Alexandria database"}, "values": {"unscreened_plasma_energy_of_free_electrons_eV": 2.29, "lowest_plasmon_eV": 6.67, "interband_onset_eV": null, "reflectance_percent": {"450 nm": 35, "550 nm": 38, "633 nm": 39, "650 nm": 40}, "permittivity_at_633_nm": {"ε1": 1.5, "ε2": 9.9}, "interband_ε2": {"0.5 eV": 28, "0.75 eV": 12, "1 eV": 11, "1.25 eV": 11, "1.5 eV": 11, "2 eV": 9.8, "3 eV": 7.0, "5 eV": 3.9}, "colour_CIELAB": {"L*": 68, "a*": 0, "b*": 4, "C*": 4}, "sunlight_absorbed_by_an_opaque_piece_percent": 58, "daylight_through_a_10_nm_film_percent": 44, "absorption_of_a_small_sphere_in_water_um2_per_um3": {"400 to 700 nm": 25, "700 to 1350 nm": 10}, "mean_interband_ε2_from_800_to_2500_nm": 12}, "ground_state": {"method": "r²SCAN+rVV10", "program": "dft", "energy_above_hull_meV_per_atom": 32, "magnetic_order": "ferromagnetic", "kind_of_order_is_decided_in_this_method": false}, "notes_on_the_results": {"notes": ["The mean ε₁ first rises through zero at 1.02 eV, but with an ε₂ of 12 that is too damped to count as a plasmon. The lowest zero that is sharp, or has little loss, is the plasmon at 6.67 eV.", "Up to 8 eV, the mean ε₂ of the transitions between bands has local peaks of 7.0 at 4.3 eV and 3.5 at 7.8 eV. It is already over 1 at 0.3 eV, the lowest energy that is looked at, so no onset is given. A clear window, in which it stays under 1 just above the plasmon, is looked for only where the plasmon lies under 5 eV.", "Between 0.5 and 5 eV, a small sphere of it in water absorbs with its most prominent peak at 4.68 eV, where its cross-section for each volume is 115 μm² per μm³ and ε is −2.0 + 3.7i. The sphere's plasmon needs ε₁ near −3.5 and a small ε₂.", "The remaining notes are on the crystal's structure and ground state.", "The magnetic order is undecided, since the lowest states are too close to rank with confidence. DFT often gives a metal weak moments that the real one lacks, so this one's may not be real."]}, "run_times": {"this_property": ["r²SCAN+rVV10 single point with independent-particle optics (10 atoms, 7×7×7 k-mesh, 168 bands, k·p interpolation between the k-points, spin-polarised): 53 s on 16 vCPUs (AMD EPYC)."]}}